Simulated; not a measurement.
{"formula": "Ce2BeSiC", "space_group": "P2_1/m", "property": "Bader charges", "method": {"name": "r²SCAN, with Bader's analysis of the density", "program": "our DFT code", "known_error": "In our tests on over 100 crystals, our DFT code's and VASP's mean charges of an element differed by 0.01 e in the median, and by about 0.3 e at most, in perchlorates, where our DFT code's match a calculation with all the electrons."}, "notes": ["A Bader charge is not an oxidation state: in a salt it's usually smaller, and in an alloy it also counts how the atoms share the space.", "Our own script averages the atoms' charges, and gives any maximum of the density on a bond between two like atoms of a non-metal or metalloid to those atoms.", "Electrons between the atoms, as in an electride, count as an atom's unless the density has a maximum there.", "The remaining notes are on the crystal's structure and ground state.", "r²SCAN leaves the 4f electron of trivalent Ce at the Fermi level, which can make an insulator a metal. A partly filled 4f shell has several states in r²SCAN, and a calculation can end in one that is up to 0.1 eV per atom above the lowest.", "r²SCAN can give a metal moments that are too large, or that the real one lacks, and can choose the wrong order."], "structure": {"cell": {"a": 6.46, "b": 3.865, "c": 8.179, "beta": 107.89}, "sites": [["Ce", "2e", 0.2013, 0.25, 0.3908], ["Ce", "2e", 0.2199, 0.25, 0.9643], ["Be", "2e", 0.5491, 0.25, 0.7546], ["Si", "2e", 0.6524, 0.25, 0.2953], ["C", "2e", 0.8288, 0.25, 0.8321]], "relaxed_in": "r²SCAN", "starting_structure": "a calculated one from the Alexandria database"}, "values": {"mean_charges_e": {"Ce": 1.55, "Be": 1.38, "Si": -2.23, "C": -2.25}, "mean_basin_volumes_Å3": {"Ce": 21.2, "Be": 3.6, "Si": 32.8, "C": 18.4}}, "ground_state": {"method": "r²SCAN", "program": "our DFT code", "energy_above_hull_meV_per_atom": 0, "magnetic_order": "ferromagnetic"}, "run_times": {"this_property": ["Our DFT code, r²SCAN single point with Bader charges (10 atoms, 576 k-points, spin-polarised): 3.0 min on 16 vCPUs (Intel Xeon)."]}}